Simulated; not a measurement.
{"guest": "Pd", "face": "NiSi(111)", "about": "Pd in place of Si, from the face inwards. That bears on whether it gathers at the face of a growing film of NiSi, or is buried in it. The face was cut from the crystal with a = 5.16, b = 3.36, c = 5.60 Å, with Ni and Si outermost.", "method": "Plane-wave PAW DFT in VASP 6.6.1, with its usual datasets at 450 eV. rev-vdW-DF2 made the structures, from the proposals of the learned potential PET-MAD. RPBE, BEEF-vdW and r²SCAN+rVV10 are single points on those, with all lengths scaled to each one's own lattice. The face is an ideal one, in a small cell with no other defect, and energies are electronic unless they say otherwise. The slab is Ni36Si40, 10.7 Å thick with its lowest 26 atoms held, in a cell of 0.77 nm² by 24.3 Å. Its k-mesh is 2×3 shifted for structures and 4×5 shifted for energies, which are extrapolated from a Gaussian smearing of 0.2 eV, and have a dipole correction. The slab's runs have no spin, and each state was tested for a magnet from one start in rev-vdW-DF2. As the clean slab relaxed, an atom moved by 0.33 Å from the ideal cut. Against rev-vdW-DF2's, lengths are +1.0% in RPBE, +0.5% in BEEF-vdW, -0.8% in r²SCAN+rVV10. The guest is counted from solid Pd, and the atom that it replaces from solid Si, which needn't be in equilibrium with this compound.", "search": "One Si atom was replaced in each of 4 of its planes. At each site, PET-MAD relaxed 32 starts up to 1.5 Å off the site, and DFT the lowest one or two that stayed within 2.4 Å of it and left the other atoms on theirs. Any structure in which whole planes of the film had slid was set aside, even if lower, since these values are for the unfaulted film. The guest may be lower between the atoms, on top of the face, or where a neighbour has filled the site, none of which is sought here, and nor is any barrier.", "known_errors": ["Our check against measurements, mostly quoted ones, had only lone atoms in pure metals, with no halogen and only two on a lattice site. It added the interstitials' zero-point energies. For the deepest H's energy against the enthalpy of solution in the bulk, in 14 cases (H), rev-vdW-DF2 was off by a mean 0.11 eV (24% of their mean size), and by 21% in the changes between them, which met our mark. The first figure is 42% in RPBE, 52% in BEEF-vdW and 23% in r²SCAN+rVV10. For the face's state against the deepest, beside the enthalpy of segregation, in 15 cases (C, S, Si and H), rev-vdW-DF2 was off by a mean 0.29 eV (23% of their mean size), and by 56% in the changes between them, which missed our mark. The first figure is 25% in RPBE, 25% in BEEF-vdW and 30% in r²SCAN+rVV10. Those on a lattice site were off by 0.70 eV (50%) and 0.75 eV (79%), against measurements that we had marked beforehand as weak.", "In random samples, the differences between a case's states and tops moved by a mean 0.01 eV (1% of their mean size) and at most 0.10 eV, in 174 cases, with two more k-points each way in rev-vdW-DF2. Lone atoms' formation energies then moved by a mean 0.01 eV (1% of their mean size) and at most 0.14 eV, in 171 cases. The Bader charges' grid wasn't tested.", "Our DFT code, a second code with its own datasets, differed on the energies between states and tops by a mean 0.02 eV (1% of their mean size) and at most 0.14 eV, in 122 cases, and in r²SCAN+rVV10 by a mean 0.02 eV (1% of their mean size) and at most 0.15 eV, in 122 cases. It didn't repeat the formation energies.", "On lattice sites, a larger slab moved those differences in rev-vdW-DF2 by a mean 0.11 eV (13% of their mean size) and at most 0.53 eV, in 18 cases, and the formation energies by a mean 0.09 eV (5% of their mean size) and at most 0.59 eV, in 20 cases.", "Between the atoms, a larger slab moved those differences in rev-vdW-DF2 by a mean 0.08 eV (4% of their mean size) and at most 0.37 eV, in 9 cases, and the formation energies by a mean 0.05 eV (4% of their mean size) and at most 0.20 eV, in 9 cases.", "With three times the starts, on the same potential, 1 of 119 states and 1 of 15 tops were new or over 0.05 eV lower."], "sites": [{"site_under_the_outermost_atoms_Å": 0.0, "the_guest_lies": "in the site", "formation_energy_eV": {"rev-vdW-DF2": 0.68, "RPBE": 0.35, "BEEF-vdW": 0.32, "r²SCAN+rVV10": 0.71, "range": "0.39 eV, 76% of their mean size", "signs": "agree"}, "energy_over_that_at_4.9_Å_eV": {"rev-vdW-DF2": -0.66, "RPBE": -0.86, "BEEF-vdW": -0.87, "r²SCAN+rVV10": -0.74, "range": "0.21 eV, 27% of their mean size", "signs": "agree"}, "in_rev-vdW-DF2": {"move_off_the_site_Å": 0.41, "height_over_the_clean_face's_outermost_atoms_Å": 0.07, "nearest_neighbours_Å": {"Si": [2.41, 2.42], "Ni": [2.53, 2.71, 2.72, 2.81]}, "bader_charge_e": -0.36, "largest_move_of_a_film_atom_Å": 1.07, "it_and_its_neighbours_Å": "Pd 0.00 0.00 0.07; Si -1.76 1.60 -0.36; Si -0.91 -2.17 -0.53; Ni -0.03 1.56 -1.92; Ni 2.23 0.19 -1.46; Ni -2.60 -0.59 -0.47; Ni 1.31 -2.41 -0.52"}}, {"site_under_the_outermost_atoms_Å": 0.3, "the_guest_lies": "beside or over the vacancy, rather than in it", "formation_energy_eV": {"rev-vdW-DF2": 0.68, "RPBE": 0.42, "BEEF-vdW": 0.39, "r²SCAN+rVV10": 0.67, "range": "0.29 eV, 54% of their mean size", "signs": "agree"}, "energy_over_that_at_4.9_Å_eV": {"rev-vdW-DF2": -0.66, "RPBE": -0.79, "BEEF-vdW": -0.8, "r²SCAN+rVV10": -0.78, "range": "0.14 eV, 18% of their mean size", "signs": "agree"}, "in_rev-vdW-DF2": {"move_off_the_site_Å": 0.86, "height_over_the_clean_face's_outermost_atoms_Å": -0.02, "nearest_neighbours_Å": {"Ni": [2.49, 2.58, 2.87, 2.95, 3.01], "Si": [2.51, 2.56, 2.98]}, "bader_charge_e": -0.31, "largest_move_of_a_film_atom_Å": 0.3, "it_and_its_neighbours_Å": "Pd 0.00 0.00 -0.02; Ni -1.13 -1.14 -1.92; Si -2.49 0.00 -0.35; Si -0.56 -2.50 -0.04; Ni 2.07 1.52 -0.24; Ni -0.07 1.26 -2.59; Ni 1.30 -2.27 -1.38; Si 2.84 -0.71 -0.59; Ni -0.11 2.98 -0.43"}}, {"site_under_the_outermost_atoms_Å": 2.5, "the_guest_lies": "in the site", "formation_energy_eV": {"rev-vdW-DF2": 1.15, "RPBE": 0.96, "BEEF-vdW": 0.99, "r²SCAN+rVV10": 1.22, "range": "0.26 eV, 24% of their mean size", "signs": "agree"}, "energy_over_that_at_4.9_Å_eV": {"rev-vdW-DF2": -0.18, "RPBE": -0.25, "BEEF-vdW": -0.2, "r²SCAN+rVV10": -0.23, "range": "0.07 eV, 33% of their mean size", "signs": "agree"}, "in_rev-vdW-DF2": {"move_off_the_site_Å": 0.3, "height_over_the_clean_face's_outermost_atoms_Å": -2.19, "nearest_neighbours_Å": {"Ni": [2.54, 2.57, 2.59, 2.6, 2.62, 2.65], "Si": [2.59, 2.63, 2.66, 2.68, 3.02]}, "bader_charge_e": -0.38, "largest_move_of_a_film_atom_Å": 0.76, "it_and_its_neighbours_Å": "Pd 0.00 0.00 -2.19; Ni 1.80 0.09 -3.98; Ni -2.53 0.00 -2.68; Si 1.72 -0.02 -0.25; Ni 1.80 1.77 -1.61; Ni -0.52 -0.07 0.36; Ni -0.57 1.41 -4.33; Si -1.43 -2.02 -3.09; Ni 0.82 -2.40 -2.93; Si 0.42 -2.06 -0.55; Si -0.18 2.03 -0.44; Si 0.35 2.93 -2.86"}}, {"site_under_the_outermost_atoms_Å": 4.9, "the_guest_lies": "in the site", "formation_energy_eV": {"rev-vdW-DF2": 1.34, "RPBE": 1.2, "BEEF-vdW": 1.19, "r²SCAN+rVV10": 1.45, "range": "0.26 eV, 20% of their mean size", "signs": "agree"}, "in_rev-vdW-DF2": {"move_off_the_site_Å": 0.24, "height_over_the_clean_face's_outermost_atoms_Å": -4.73, "nearest_neighbours_Å": {"Si": [2.48, 2.57, 3.0], "Ni": [2.52, 2.53, 2.56, 2.58, 2.59, 2.62]}, "bader_charge_e": -0.38, "largest_move_of_a_film_atom_Å": 0.45, "it_and_its_neighbours_Å": "Pd 0.00 0.00 -4.73; Si 0.62 -1.85 -3.21; Ni -0.13 0.23 -2.23; Ni -2.48 0.07 -5.21; Ni 1.82 1.69 -4.12; Si -1.39 -1.95 -5.66; Ni 1.87 0.11 -6.51; Ni -0.50 1.47 -6.81; Ni 0.89 -2.34 -5.51; Si -2.29 -0.54 -2.87"}}], "run_times": ["rev-vdW-DF2 single points on a crystal at several volumes in VASP, 3 runs (1 to 8 atoms): 374 to 1,259 s each on 16 vCPUs (AMD EPYC).", "RPBE single points on a crystal at several volumes in VASP, 3 runs (1 to 8 atoms): 23 to 200 s each on 16 vCPUs (AMD EPYC).", "BEEF-vdW single points on a crystal at several volumes in VASP, 3 runs (1 to 8 atoms): 225 to 592 s each on 16 vCPUs (AMD EPYC, Intel Xeon).", "r²SCAN+rVV10 single points on a crystal at several volumes in VASP, 3 runs (1 to 8 atoms): 84 to 719 s each on 16 vCPUs (AMD EPYC).", "a search with the learned potential PET-MAD, 5 runs (76 atoms): 51 to 94 s each on 16 vCPUs (AMD EPYC, Intel Xeon).", "rev-vdW-DF2 relaxation of a slab in VASP, with the learned potential PET-MAD choosing the steps, 7 runs (76 atoms): 420 to 814 s each on 16 vCPUs (AMD EPYC, Intel Xeon).", "rev-vdW-DF2 single point on a slab in VASP, with Bader's charges by critic2, 6 runs (76 atoms): 416 to 983 s each on 16 vCPUs (AMD EPYC, Intel Xeon).", "RPBE, BEEF-vdW and r²SCAN+rVV10 single points on a slab in VASP, 5 runs (76 atoms): 2,994 to 4,578 s each on 16 vCPUs (AMD EPYC, Intel Xeon).", "rev-vdW-DF2 test for spin in VASP, 5 runs (76 atoms): 1,415 to 5,288 s each on 16 vCPUs (AMD EPYC)."]}